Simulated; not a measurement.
{"formula": "BaNp4O12", "space_group": "C2/m", "property": "Bader charges", "method": {"name": "r²SCAN+U (U = 1 eV on Np), with Bader's analysis of the density", "program": "our DFT code", "known_error": "In our tests on over 100 crystals, our DFT code's and VASP's mean charges of an element differed by 0.01 e in the median, and by about 0.3 e at most, in perchlorates, where our DFT code's match a calculation with all the electrons."}, "notes": ["Sites are numbered by element in the order of the structure's list, and are given only where an element's atoms differ by 0.05 e or more.", "A Bader charge is not an oxidation state: in a salt it's usually smaller, and in an alloy it also counts how the atoms share the space.", "Our own script averages the atoms' charges, and gives any maximum of the density on a bond between two like atoms of a non-metal or metalloid to those atoms.", "The values leave out spin–orbit coupling.", "The remaining notes are on the crystal's structure and ground state.", "The ground state's moments on neptunium are the spins alone, without the orbital moments that spin–orbit coupling brings. The real moments on neptunium, and their order, may be quite different, or they may vanish.", "With spin–orbit coupling a gap in r²SCAN+U is usually too narrow, so it needn't be nearer the real one than the gap without.", "r²SCAN+U can choose the wrong magnetic order, or give one to a crystal that really has none.", "With a U, an order of the f orbitals can distort a crystal far more than it really does."], "structure": {"cell": {"a": 11.909, "b": 8.419, "c": 8.434, "beta": 134.17}, "sites": [["Ba", "2a", 0, 0, 0], ["Np", "4e", 0.25, 0.25, 0], ["Np", "4f", 0.25, 0.25, 0.5], ["O", "4i", 0.2215, 0, 0.4637], ["O", "4i", 0.24, 0, 0.0047], ["O", "8j", 0.0279, 0.2489, 0.7813], ["O", "8j", 0.2329, 0.2439, 0.2464]], "relaxed_in": "r²SCAN+U (U = 1 eV on Np)", "starting_structure": "a calculated one from the Alexandria database"}, "values": {"mean_charges_e": {"Ba": 1.61, "Np": 2.83, "O": -1.08}, "charges_of_unlike_sites_e": {"Np1": 2.89, "Np2": 2.76, "O1": -1.14, "O2": -1.08, "O3": -1.03, "O4": -1.09}, "mean_basin_volumes_Å3": {"Ba": 21.5, "Np": 15.3, "O": 16.6}}, "ground_state": {"method": "r²SCAN+U", "program": "our DFT code", "energy_above_hull_meV_per_atom": 92, "magnetic_order": "antiferromagnetic"}, "notes_on_the_results": {"notes": ["The basins leave out 7% of the cell, where the density is under 0.001 electrons per bohr³.", "The remaining notes are on the crystal's structure and ground state.", "The crystal's relaxation began in space group Im-3m with 17 atoms in the primitive cell, and didn't keep that symmetry."]}, "run_times": {"this_property": ["Our DFT code, r²SCAN+U single point with Bader charges (17 atoms, 5×5×5 k-mesh, spin-polarised): 51 s on 16 vCPUs (AMD EPYC)."]}}